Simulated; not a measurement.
{"formula": "Mg(BH4)2", "space_group": "P4_2nm", "property": "Seebeck coefficient against doping and temperature", "of": {"carriers": "electrons"}, "method": {"name": "Boltzmann equation at a constant relaxation time, on r²SCAN's bands with spin–orbit coupling", "program": "The DFT code and BoltzTraP2 26.3.1", "known_error": "In our only tests with gaps over 1 eV in r²SCAN, on three oxides and TiCoSb, whose gaps reach 2.2 eV, it fell short of all 14 measured coefficients, typically by a third."}, "notes": ["BoltzTraP2 interpolated the bands from 127 k-points that symmetry leaves distinct, and misses further points near the edges by about 1 meV.", "Each mass is that of one parabolic band with as many electrons and the same conductivity or Seebeck coefficient.", "The values without an axis are for grains of all orientations side by side.", "While one sign of carrier conducts, the coefficient depends on how the relaxation time changes with energy, and not on its length. The second set of values has scattering in proportion to the density of states, which in doped crystals missed measurements by more, nearly always falling short, and sometimes had the wrong sign.", "The highest power factor is sought among the dopings of 10¹⁷ to 10²¹ per cm³ that give the coefficient the carriers' own sign, and leave the Fermi level within 0.5 eV of the gap.", "Doping only moves the Fermi level in the static crystal's bands, which is crude at 10²¹ per cm³. Phonon drag and polarons are left out, and whether the crystal can be so doped or so heated isn't calculated.", "The remaining notes are on the crystal's structure and ground state.", "The gap in r²SCAN is typically 20 to 30% too narrow, by our tests."], "caution": "Some of these results are doubtful; see the notes after them.", "structure": {"cell": {"a": 5.79, "c": 5.61}, "sites": [["Mg", "2a", 0, 0, 0], ["B", "4c", 0.2358, 0.2358, 0.2617], ["H", "4c", 0.2253, 0.2253, 0.4759], ["H", "4c", 0.3751, 0.3751, 0.185], ["H", "8d", 0.0476, 0.2986, 0.1888]], "relaxed_in": "r²SCAN", "starting_structure": "a calculated one from the Materials Project"}, "values": {"net_doping_per_cm3": [1e+18, 1e+19, 1e+20, 1e+21], "seebeck_coefficient_microvolt_per_K": {"300 K": [-430, -237, -83, null], "600 K": [-521, -325, -146, null], "900 K": [-576, -378, -191, null]}, "seebeck_coefficient_with_scattering_by_density_of_states_microvolt_per_K": {"300 K": [-380, -192, -55, null], "600 K": [-471, -276, -106, null], "900 K": [-524, -328, -145, null]}, "seebeck_coefficient_by_axis_microvolt_per_K": {"a": {"300 K": [-429, -236, -81, null], "600 K": [-519, -323, -143, null], "900 K": [-573, -375, -188, null]}, "c": {"300 K": [-432, -240, -85, null], "600 K": [-525, -328, -149, null], "900 K": [-580, -383, -196, null]}}, "conductivity_over_relaxation_time_1e18_per_ohm_m_s": {"300 K": [0.045, 0.45, 4.4, null], "600 K": [0.044, 0.44, 4.3, null], "900 K": [0.043, 0.43, 4.2, null]}, "conductivity_over_relaxation_time_by_axis_1e18_per_ohm_m_s": {"a": {"300 K": [0.043, 0.43, 4.1, null], "600 K": [0.041, 0.41, 4.0, null], "900 K": [0.04, 0.4, 3.8, null]}, "c": {"300 K": [0.05, 0.5, 5.0, null], "600 K": [0.05, 0.5, 4.9, null], "900 K": [0.049, 0.49, 4.9, null]}}, "fermi_level_above_the_conduction_band_bottom_eV": {"300 K": [-0.06, 0.0, 0.12, null], "600 K": [-0.18, -0.06, 0.1, null], "900 K": [-0.32, -0.14, 0.07, null]}, "conductivity_mass_in_electron_masses": {"300 K": [0.62, 0.62, 0.64, null], "600 K": [0.64, 0.64, 0.66, null], "900 K": [0.66, 0.66, 0.67, null]}, "seebeck_mass_in_electron_masses": {"300 K": [0.61, 0.61, 0.62, null], "600 K": [0.62, 0.62, 0.63, null], "900 K": [0.63, 0.63, 0.64, null]}, "highest_power_factor_over_relaxation_time_1e10_W_per_m_K2_s": {"300 K": 3.3, "600 K": 9.1, "900 K": 17}, "doping_at_that_power_factor_per_cm3": {"300 K": 4e+19, "600 K": 1e+20, "900 K": 2e+20}, "seebeck_coefficient_at_that_power_factor_microvolt_per_K": {"300 K": -130, "600 K": -130, "900 K": -130}, "gap_of_these_bands_eV": 5.86}, "ground_state": {"method": "r²SCAN", "program": "dft", "energy_above_hull_meV_per_atom": 31, "magnetic_order": "none"}, "notes_on_the_results": {"notes": ["The bands have a gap of 5.86 eV, against a gap of 5.86 eV without spin–orbit coupling.", "Within 0.3 eV of their bottom, the conduction bands have minima at Γ (one valley).", "A null Seebeck coefficient at one doping is where the Fermi level would lie over 0.5 eV beyond the gap, which wasn't calculated.", "The remaining notes are on the crystal's structure and ground state.", "The crystal lies 31 meV per atom above another structure of this formula, one from the Materials Project in space group I-4m2."]}, "run_times": {"this_property": ["r²SCAN+SOC single point with band energies, 3 runs (22 atoms, 48 k-points): from 6 s (bands at 16 k-points) to 9 s (bands at 109 k-points) on 16 vCPUs (AMD EPYC), summing to 24 s.", "BoltzTraP2, band interpolation and Boltzmann transport (22 atoms, 24 bands, 127 irreducible k-points): 9 s on 4 vCPUs (Intel Xeon).", "BoltzTraP2, band interpolation and search for valleys (22 atoms, 24 bands, 127 irreducible k-points): 3 s on 4 vCPUs (Intel Xeon).", "Together these used 7.2 vCPU-minutes."]}}